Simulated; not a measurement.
{"formula": "K2Si4O9", "space_group": "P6_3/m", "property": "relaxed structure and ground state", "method": {"name": "r²SCAN0", "program": "dft", "in_general": "The crystal is relaxed with density functional theory in a plane-wave PAW code, using r²SCAN0, a hybrid of r²SCAN with a quarter of exact exchange, with spin. DFT starts from a learned potential's guess (PET-MAD or PET-OMat) where that lies near the starting structure, and from the starting structure too where the guess goes far. A few collinear magnetic orders are tried wherever a moment survives, and the relaxation keeps the starting symmetry unless such an order lowers it. All this is at 0 K, for perfectly ordered crystals, without zero-point energy, spin–orbit coupling, a Hubbard U or long-range dispersion forces. Here r²SCAN relaxes each crystal first and searches its magnetic orders. r²SCAN0 then relaxes it again on a coarser k-mesh, and its energy is corrected to the usual mesh by the change that r²SCAN shows between the two. In HSE06, where we tested it, that leaves an error of about 2 meV per atom in an insulator, and up to 20 in a metal. Where both functionals give a crystal no moments and a gap of over 0.15 eV, and r²SCAN shows that the coarser mesh displaces its structure, that is corrected in the same way."}, "structure": {"cell": {"a": 6.582, "c": 9.481}, "sites": [["K", "4f", "1/3", "2/3", 0.0567], ["Si", "2b", 0, 0, 0], ["Si", "6h", 0.3652, 0.1308, 0.25], ["O", "6h", 0.4914, 0.4172, 0.25], ["O", "12i", 0.0219, 0.7906, 0.6063]], "relaxed_in": "r²SCAN0", "starting_structure": "a measured one from the Crystallography Open Database", "before_relaxation": {"space_group": "P6_3/m", "cell": {"a": 6.612, "c": 9.51}, "sites": [["K", "4f", "1/3", "2/3", 0.0578], ["Si", "2b", 0, 0, 0], ["Si", "6h", 0.3653, 0.1319, 0.25], ["O", "6h", 0.4915, 0.4181, 0.25], ["O", "12i", 0.023, 0.7909, 0.6061]]}}, "values": {"volume_Å3_per_atom": 11.86, "density_g_per_cm3": 3.12, "formation_energy_eV_per_atom": -2.919, "band_gap_eV": 7.91, "least_direct_gap_eV": 8.28, "magnetic_order": "none"}, "measured": ["Measured at an unlisted temperature: a = 6.612 Å and c = 9.510 Å (Swanson and Prewitt, American Mineralogist 68, 581, 1983; COD 9000877). That crystal was made under high pressure. The relaxed volume is 1.2% smaller. In the measured cell, the relaxed fractional coordinates put every atom within 0.01 Å of its measured place."], "notes_on_the_results": {"notes": ["Relaxed K₂Si₄O₉: space group P6_3/m, 30 atoms in the primitive cell, 11.86 Å³ per atom, 3.12 g/cm³", "Neighbours: K has 12 O at 2.78 to 3.28 Å. Si1 has 6 O at 1.77 Å [SiO₆ octahedron]. Si2 has 4 O (2 at 1.59, 1 at 1.64 and 1 at 1.65 Å) [SiO₄ tetrahedron, angles 104 to 118°]. O1 has 2 Si at 1.64 and 1.65 Å (135° apart) and 4 K (2 at 2.97 and 2 at 3.28 Å). O2 has 2 Si at 1.59 and 1.77 Å (142° apart) and 2 K at 2.78 and 2.99 Å. The shortest Si–Si distance is 3.03 Å, K–Si 3.40 Å and K–K 3.66 Å.", "Formation energy: −2.919 eV per atom, from bcc K (space group Im-3m), Si (space group Fd-3m) and O₂ molecules.", "Magnetism: no moments.", "r²SCAN had relaxed the crystal to 12.04 Å³ per atom.", "Band gap (r²SCAN0): 7.91 eV, indirect, from M to Γ. The least direct gap is 8.28 eV, at Γ. On this structure r²SCAN's gap is 5.67 eV, and its least direct gap is 6.00 eV."]}, "run_times": {"this_calculation": ["The learned potential PET-MAD, first guess at the structure, which DFT may not use (30 atoms): 11 s on 4 vCPUs (AMD EPYC).", "r²SCAN single point, 2 runs (30 atoms): 6 s (18 k-points) and 12 s (48 k-points, spin-polarised) on 4 vCPUs (AMD EPYC).", "r²SCAN single point, 2 runs (30 atoms, 144 k-points): 6 to 7 s each on 16 vCPUs (AMD EPYC).", "r²SCAN relaxation (30 atoms, 48 k-points, 4 steps): 14 s on 4 vCPUs (Intel Xeon 6975P-C).", "r²SCAN0 relaxation (30 atoms, 18 k-points, 6 steps): 88 s on 16 vCPUs (AMD EPYC).", "r²SCAN single point with band energies, 2 runs (30 atoms, 48 k-points): 6 s (bands at 24 k-points) and 25 s (bands at 59 k-points) on 16 vCPUs.", "r²SCAN0 single point with band energies (30 atoms, 18 k-points, bands at 1 k-point): 17 s on 16 vCPUs (AMD EPYC).", "Together these used 43 vCPU-minutes."]}}